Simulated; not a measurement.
{"formula": "Fe", "space_group": "Im-3m", "property": "sound speeds, the Debye temperature, and rough estimates of the thermal conductivity", "method": {"name": "Christoffel's equation for sound, starting from the crystal as relaxed in RPBE", "program": "dft", "run_in": "RPBE", "by_quantity": ["Debye temperature, longitudinal speed of sound, transverse speed of sound: RPBE, from the elastic constants"], "in_general": "The elastic constants, from strained cells in the ground state's own method, give the speeds and the Debye temperature. Cahill's model gives the conductivity of a glass, and Slack's formula a rough one for the crystal, with no scattering calculated and the anharmonicity guessed from Poisson's ratio. In our test on 51 measured crystals, with r²SCAN's elastic constants, Slack's was typically off by a factor of 2.6, either way. The ground state's own program gives the stresses. Our own scripts fit the elastic constants to them, and apply the published formulas."}, "structure": {"cell": {"a": 2.861}, "sites": [["Fe", "2a", 0, 0, 0]], "relaxed_in": "RPBE", "starting_structure": "a measured one from the Crystallography Open Database"}, "values": {"longitudinal_sound_speed_of_a_polycrystal_in_km/s": 5.81, "shear_sound_speed_of_a_polycrystal_in_km/s": 3.02, "Debye_mean_of_the_sound_speeds_in_km/s": 3.37, "highest_sound_speed_in_any_direction_in_km/s": 5.98, "lowest_sound_speed_in_any_direction_in_km/s": 2.7, "acoustic_impedance_of_a_polycrystal_in_MRayl": 46.0, "Debye_temperature_from_the_elastic_constants_in_K": 442, "least_lattice_thermal_conductivity_at_300_K_by_Cahill's_model_in_W/(m_K)": 1.1, "lattice_thermal_conductivity_at_300_K_by_Slack's_formula_in_W/(m_K)": null}, "notes_on_the_results": {"notes": ["Sound, from the elastic constants by the DFT code's RPBE: in a polycrystal 5.81 km/s lengthwise and 3.02 in shear, from a bulk modulus of 171 GPa, a shear modulus of 72.3 GPa and a density of 7.92 g/cm³. Its acoustic impedance is 46.0 MRayl.", "The three waves' speeds in km/s are 5.60, 3.26 and 3.26 along a. Over all directions they range from 2.70 to 5.98.", "Debye temperature: 442 K, from a mean speed of 3.37 km/s, which is over the single crystal's directions and weights the slowest waves most.", "Cahill's model gives 1.10 W/(m K) at 300 K for the conductivity that its lattice would have as a glass, which is roughly the least that it could have.", "In RPBE it is a metal, whose electrons carry and scatter heat, so Slack's estimate is left out."]}, "run_times": {"this_calculation": ["RPBE relaxation in a fixed cell for the elastic constants, 2 runs (1 atom, 33×33×33 k-mesh, spin-polarised, 1 step): 11 s each on 16 vCPUs (AMD EPYC).", "RPBE relaxation in a fixed cell for the elastic constants (1 atom, 33×33×33 k-mesh, spin-polarised, 1 step): 20 s on 4 vCPUs (Intel Xeon).", "Together these used 7.2 vCPU-minutes."]}}